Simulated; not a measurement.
{"formula": "Hf5Si3N", "space_group": "P6_3/mcm", "property": "surface energy and work function", "of": {"face": "(0 0 0 1)", "terminations": ["Hf3Si3, with Hf2N at 1.38 Å beneath it as cut", "Hf2N, with Hf3Si3 at 1.38 Å beneath it as cut"]}, "method": {"name": "r²SCAN on a slab", "program": "dft", "known_error": "In our r²SCAN tests, work functions were 0.2 eV too low on average and up to 0.7 (37 faces of 16 crystals), and five elements' mean surface energies within 21% of measurement; compounds' are untested."}, "notes": ["The surface stress is rough: in our test on one face of a metal, it went from 0.8 to 1.9 N/m with the mesh and the thickness.", "The cut breaks 26.6 Hf–Hf (2.76 to 3.35 Å), 22.8 Hf–Si (2.74 to 3.06 Å) and 5.7 Hf–N (2.30 Å) bonds per nm², for the two new faces together.", "The slab's two sides differ, so its energy and stress are their means, and any pair of numbers is in the order of the terminations.", "The slab is bare and stoichiometric. A learned potential (PET-OMat) chose its cut and starting positions, from which r²SCAN relaxed it, with its middle held. A reconstruction may have been missed, and no other thickness was tried.", "The values leave out spin–orbit coupling."], "values": {"mean_surface_energy_J_per_m2": 2.23, "work_function_eV": [4.19, 2.76], "mean_tensile_surface_stress_averaged_over_directions_N_per_m": 1.2, "outer_atoms_move_out_from_slab_middle_A": [{"Hf": -0.22, "Si": 0.02}, {"Hf": 0.0, "N": -0.26}]}, "structure": {"cell": {"a": 7.799, "c": 5.526}, "sites": [["Hf", "4d", "1/3", "2/3", 0], ["Hf", "6g", 0.2352, 0, 0.25], ["Si", "6g", 0.5948, 0, 0.25], ["N", "2b", 0, 0, 0]], "relaxed_in": "r²SCAN", "starting_structure": "a calculated one from the Materials Project", "slab": {"atoms": 36, "thickness_A": 11.1, "surface_cell": {"a": 7.8, "b": 7.8, "gamma": 120.0}}}, "ground_state": {"method": "r²SCAN", "program": "dft", "energy_above_hull_meV_per_atom": 0, "magnetic_order": "none"}, "notes_on_the_results": {"notes": ["Another cut of this face gives 2.25 J/m², as the mean of its two sides.", "Another cut of this face gives 2.21 J/m²."]}, "run_times": {"this_property": ["The learned potential PET-OMat, first guess at the structure, which DFT may not use (18 atoms): 9 s on 4 vCPUs (AMD EPYC).", "The learned potential PET-OMat, screening and relaxations of candidate slabs, 3 runs (at most 112 atoms): from 2.2 min (1 face) to 4.4 min (12 faces) on 16 vCPUs (AMD EPYC), summing to 8.8 min.", "r²SCAN relaxation in a fixed cell (90 atoms, 12 k-points, cell with vacuum, 9 steps): 12 s on one H100 GPU.", "r²SCAN relaxation in a fixed cell, 4 runs (cell with vacuum): from 30 s (36 atoms, 25 k-points, 6 steps) to 2.7 min (72 atoms, 15 k-points, 7 steps) on 16 vCPUs (AMD EPYC), summing to 4.4 min.", "r²SCAN single point, 4 runs: from 39 s (36 atoms, 49 k-points, cell with vacuum) to 3.6 min (72 atoms, 28 k-points, cell with vacuum) on 16 vCPUs, summing to 7.4 min.", "r²SCAN single point (18 atoms, 696 k-points): 8 s on one H100 GPU.", "r²SCAN single point, 4 runs: from 38 s (18 atoms, 588 k-points) to 2.7 min (36 atoms, 70 k-points, cell with vacuum) on 4 vCPUs, summing to 7.8 min.", "Together these used 6.0 vCPU-hours and 20 s of an H100.", "These runs were for 5 cuts of its faces together."]}}